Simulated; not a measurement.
{"title": "Dissociative adsorption, on Ru(0001), with a quarter layer of O in hcp hollows (2×2): MeOH dissociates at a bond to H", "sort": "dissociative adsorption", "process": "Steps of this sort occur in chemical vapour and atomic layer deposition. These molecules and this surface are one of many combinations that were calculated for comparison, and need not be a working process.", "equation": "MeOH → OMe* + H*", "notation": "A star marks what is bound to the surface.", "surface": "Ru(0001), with a quarter layer of O in hcp hollows (2×2)", "molecules": ["MeOH, methanol"], "series": [{"series": "on several surfaces: MeOH dissociates at a bond to H", "what_changes": "the surface", "here": "Ru(0001), with a quarter layer of O in hcp hollows (2×2)"}, {"series": "on Ru(0001), with a quarter layer of O in hcp hollows (2×2): HY dissociates at a bond to H", "what_changes": "the molecule HY", "here": "MeOH"}], "method": {"slab": "The slab was cut from the bulk crystal, with 4 atomic layers. The lowest 2 are held at the bulk's places. The cell has r²SCAN+rVV10's own lattice constants. For this record DFT relaxed all but the 32 held atoms of the slab's 68 (Ru₆₄O₄), in a periodic cell of 10.79 by 10.79 Å at 120° (1.01 nm²) that is 22.5 Å high.", "dft": "Plane-wave PAW DFT in our DFT code, with a cutoff of 540 eV (around which the plane waves fade out), a 3×3 mesh of k-points shifted from Γ by 0.5 and 0.5 of a step, Gaussian smearing of 0.2 eV and a dipole correction. Each gas is one molecule in a box, at the same cutoff. Structures were converged on r²SCAN+rVV10's own forces, to 0.03 eV/Å unless a doubt says otherwise, by our optimiser, in which a learned potential only chooses the next point. Each energy is then a single point with a search for lower electronic states, magnetic ones included. The values in rev-vdW-DF2 and RPBE are such single points on r²SCAN+rVV10's structures, and not those methods' own minima or saddles. RPBE has no dispersion term, so can put a state that dispersion binds, as it does a large adsorbed molecule, far too high.", "search": "Paths were searched with the potential PET-MAD (PET-MAD-S 1.6, learned from r²SCAN without spin), with D3(BJ) added. From 8 choices of reacting atoms it relaxed 203 poses with the bonds half made, tried to climb from 32 of them to saddles, and drove the bonds from 20 other starts, and found 49 paths, repeats included. The choices were of these sorts: with the molecule's H brought to an O atom bonded to three Ru, and its O to a Ru atom bonded to nine Ru; with the molecule's H brought to an O atom bonded to three Ru, and its O to a Ru atom bonded to one O and nine Ru; over one Ru atom; with the molecule's H brought to a Ru atom bonded to one O and nine Ru, and its O to a Ru atom bonded to nine Ru; with the molecule's H brought to a Ru atom bonded to nine Ru, and its O to a Ru atom bonded to one O and nine Ru; with the molecule's H brought to a Ru atom bonded to one O and nine Ru, and its O to a Ru atom bonded to one O and nine Ru. A second learned potential made 170 further searches for saddles and relaxed 200 poses of the adsorbed gas. 8 of the lowest paths were then tried in DFT. The record gives one that runs downhill from the gas if there is one, and otherwise the lowest, preferring those without side reactions. Each saddle has a negative curvature in DFT, and was followed down on both sides. A lower path, or another reaction altogether, may exist. Any barrier between the gas and the path's start wasn't searched for in DFT.", "zero_point_terms": "They are harmonic, from the vibrations of 11 atoms at and around the reacting bonds, with all the others held. Each is for r²SCAN+rVV10's own states, and needn't suit a method whose value is between others.", "warnings": "The optimiser's points go through the program's interface for dynamics, which can warn of a trajectory's energy whenever the search jumps to an unrelated structure. A real change of electronic state at a given structure shows against its single point, and is then listed as a doubt."}, "known_errors": ["This sort of step missed our check against measurements. Against 10 barriers from the gas to the dissociation of H₂, CH₄ and NH₃ on elemental metals, derived from experiments, r²SCAN+rVV10 was off by 0.34 eV on average (55% of their mean size), and too low in 9. Of 24 differences over 0.3 eV between those cases, r²SCAN+rVV10 had the right sign in 24, and was off by 0.26 eV (35%) on average. Most of the references are for a rigid face, where ours relaxes. That of H₂ on Ru is on the way in from the gas, where ours is a later saddle. No precursor was checked.", "In 97 random steps of this kind, searched with one potential, a second search with twice the tries found a path more than 0.1 eV lower, or one with no barrier, in 16, where barriers averaged 0.9 eV. Three slower ones hadn't ended, and neither search can find a mechanism that wasn't among its routes.", "On our structures, mostly of non-metals, VASP's single points repeated 133 of r²SCAN+rVV10's barriers to 0.008 eV on average (1% of their mean size), and 159 reaction energies to 0.012 eV (1%). A finer k-mesh moved such values by under 0.01 eV on average (under 1%), and by 0.17 eV at most.", "Energies are electronic ones, extrapolated to no smearing, with no zero-point, thermal or entropy terms and no spin–orbit coupling. They hold for this slab and coverage, and the slab's size wasn't varied for this case."], "reacting_bonds": {"site_and_mechanism": "with the molecule's H brought to an O atom bonded to three Ru, and its O to a Ru atom bonded to nine Ru", "bonds_to_break": ["H74–O70"], "pairs_that_the_search_drew_together": ["H74–O66", "O70–Ru64"]}, "outcome": "One saddle was found on the path.", "values": [{"quantity": "barrier", "definition": "The energy of the saddle less that of the path's start.", "eV": {"r²SCAN+rVV10": 0.74, "rev-vdW-DF2": 0.68, "RPBE": 0.74}, "agreement": "The slab's 2 methods with dispersion span 0.06 eV, or 8% of r²SCAN+rVV10's value.", "zero_point_term_to_add_eV": {"r²SCAN+rVV10": -0.13}}, {"quantity": "saddle's energy from the gas", "definition": "The energy of the saddle less that of the reactants apart. It's negative where the saddle lies below the gas's level.", "eV": {"r²SCAN+rVV10": -0.42, "rev-vdW-DF2": -0.3, "RPBE": 0.5}, "agreement": "The slab's 2 methods with dispersion agree on the sign, and span 0.12 eV, or 29% of r²SCAN+rVV10's value. RPBE, without dispersion, has the opposite sign to r²SCAN+rVV10.", "zero_point_term_to_add_eV": {"r²SCAN+rVV10": -0.05}}, {"quantity": "reverse barrier", "definition": "The energy of the saddle less that of the path's end.", "eV": {"r²SCAN+rVV10": 0.02, "rev-vdW-DF2": 0.01, "RPBE": 0.01}, "agreement": "The slab's 2 methods with dispersion span 0.01 eV.", "zero_point_term_to_add_eV": {"r²SCAN+rVV10": -0.04}}, {"quantity": "adsorption energy", "definition": "The energy of the path's start less that of the reactants apart. It's negative where the gas binds, before it reacts. Only places near the reacting sites were searched.", "eV": {"r²SCAN+rVV10": -1.15, "rev-vdW-DF2": -0.97, "RPBE": -0.25}, "agreement": "The slab's 2 methods with dispersion agree on the sign, and span 0.18 eV, or 16% of r²SCAN+rVV10's value. RPBE, without dispersion, has the same sign as r²SCAN+rVV10.", "zero_point_term_to_add_eV": {"r²SCAN+rVV10": 0.07}}, {"quantity": "reaction energy", "definition": "The energy of the path's end less that of the reactants apart. It's negative where the step releases energy. The product is the minimum in which this path ends, and may not be the lowest.", "eV": {"r²SCAN+rVV10": -0.43, "rev-vdW-DF2": -0.31, "RPBE": 0.49}, "agreement": "The slab's 2 methods with dispersion agree on the sign, and span 0.12 eV, or 28% of r²SCAN+rVV10's value. RPBE, without dispersion, has the opposite sign to r²SCAN+rVV10.", "zero_point_term_to_add_eV": {"r²SCAN+rVV10": -0.02}}, {"quantity": "reaction energy to the lowest product found", "definition": "The same equation's energy, to the lowest product of a separate search over sites and conformers, which a learned potential proposed and DFT relaxed. No path to that product was calculated. This case's series take this value. Its route or site, before it relaxed: with the molecule's H brought to a Ru atom bonded to nine Ru, and its O to a Ru atom bonded to one O and nine Ru. In it O70 is bonded to C69, Ru56, Ru52 and Ru53; H74 is bonded to Ru64, Ru52 and Ru49.", "eV": {"r²SCAN+rVV10": -1.11, "rev-vdW-DF2": -0.91, "RPBE": 0.05}, "agreement": "The slab's 2 methods with dispersion agree on the sign, and span 0.20 eV, or 18% of r²SCAN+rVV10's value. RPBE, without dispersion, has the opposite sign to r²SCAN+rVV10."}], "rate_constants": {"about": "log₁₀ of rates in s⁻¹ over one saddle at one site, by harmonic transition-state theory. Each takes its method's energies, and r²SCAN+rVV10's quantum vibrations of the atoms that the zero-point terms cover, with those under 50 cm⁻¹ raised to that. The spread is that of the methods with dispersion. It isn't the whole error, since tunnelling, other paths, anharmonic motion and the other atoms' entropy are left out. None is given where a barrier is too low for the theory, or from a molecule that the method binds by under 3kT. They haven't been checked against measurements, and aren't rates of growth or etching.", "tables": [{"of": "From the gas over the saddle. It's for a free site and an ideal gas at 1 Torr, and holds while adsorbed molecules mostly desorb again. None is given where they would mostly fill the site.", "rates": [{"celsius": 300, "log10_per_second": {"r²SCAN+rVV10": null, "rev-vdW-DF2": 4.4, "RPBE": -2.5}}, {"celsius": 400, "log10_per_second": {"r²SCAN+rVV10": null, "rev-vdW-DF2": 4.1, "RPBE": -1.9}}]}, {"of": "From the path's start over the saddle. The molecule can desorb instead, so this doesn't rank gases by how readily they react.", "rates": [{"celsius": 100, "log10_per_second": {"r²SCAN+rVV10": 4.5, "rev-vdW-DF2": 5.3, "RPBE": 4.4}, "spread_in_decades": 0.8}, {"celsius": 200, "log10_per_second": {"r²SCAN+rVV10": 6.3, "rev-vdW-DF2": 6.9, "RPBE": 6.2}, "spread_in_decades": 0.6}, {"celsius": 300, "log10_per_second": {"r²SCAN+rVV10": 7.5, "rev-vdW-DF2": 8.0, "RPBE": 7.4}, "spread_in_decades": 0.5}, {"celsius": 400, "log10_per_second": {"r²SCAN+rVV10": 8.3, "rev-vdW-DF2": 8.7, "RPBE": 8.2}, "spread_in_decades": 0.4}]}]}, "states": {"about": "All of these are r²SCAN+rVV10's, unless a key names another method. An atom's number is its place in the cell, and a bonded neighbour is any atom within about 1.3 times the sum of the covalent radii, which at a saddle can be a mere contact. Energies count from the surface before the step, with any arriving gas far away. An imaginary wavenumber is from DFT's curvature along a direction that the optimiser's model gave, so its size is a lower limit. Stiff vibrations are the harmonic ones above 1300 cm⁻¹, of the atoms around the reacting bonds alone. Where a molecule has no bound empty level, its LUMO is a state of its box. A d band's centre is taken from 10 eV below the Fermi level to 5 eV above. The dipole is the whole cell's, and is positive where its positive end is on top.", "in_order": [{"state": "the surface before the step", "is": "a minimum", "bonded_neighbours_Å": {"Ru64": "9 Ru at 2.55 to 2.70", "O66": "Ru51 2.00, Ru63 2.00, Ru52 2.00"}, "bader_charges_e": {"Ru64": -0.01, "O66": -0.93}, "work_function_eV": 5.29, "d_band_centres_from_the_fermi_level_eV": {"Ru64": -1.7}, "dipole_e_Å": -0.09}, {"state": "the arriving gas", "is": "a molecule of CH₄O", "lengths_Å": {"H74–O70": 0.96}, "stiff_vibrations_per_cm": [1376, 1474, 1495, 1508, 2990, 3036, 3114, 3831], "bonded_neighbours_Å": {"O70": "H74 0.96, C69 1.42", "H74": "O70 0.96"}, "bader_charges_e": {"O70": -1.11, "H74": 0.56}, "homo_lumo_gap_eV": {"r²SCAN+rVV10": 6.43}}, {"state": "the path's start", "is": "a minimum", "energy_eV": -1.15, "lengths_Å": {"H74–O70": 0.97, "H74–O66": 2.14, "O70–Ru64": 2.22}, "stiff_vibrations_per_cm": [1368, 1462, 1480, 1489, 3036, 3113, 3140, 3631], "bonded_neighbours_Å": {"Ru64": "O70 2.22, 9 Ru at 2.57 to 2.72", "O66": "Ru63 2.01, Ru52 2.01, Ru51 2.04", "O70": "H74 0.97, C69 1.44, Ru64 2.22", "H74": "O70 0.97"}, "bader_charges_e": {"Ru64": 0.15, "O66": -0.98, "O70": -1.14, "H74": 0.61, "sum over the atoms from the gas": 0.07}, "work_function_eV": 4.48, "dipole_e_Å": 0.36}, {"state": "the saddle", "is": "a saddle", "energy_eV": -0.42, "lengths_Å": {"H74–O70": 1.48, "H74–O66": 1.06, "O70–Ru64": 2.03}, "imaginary_wavenumber_per_cm": 97, "stiff_vibrations_per_cm": [1456, 1471, 1476, 2092, 2973, 3040, 3059], "bonded_neighbours_Å": {"Ru64": "O70 2.03, 9 Ru at 2.58 to 2.74", "O66": "H74 1.06, Ru52 2.09, Ru63 2.09, Ru51 2.35", "O70": "C69 1.41, Ru64 2.03", "H74": "O66 1.06"}, "bader_charges_e": {"Ru64": 0.26, "O66": -1.12, "O70": -1.1, "H74": 0.64, "sum over the atoms from the gas": 0.12}, "work_function_eV": 4.88, "dipole_e_Å": 0.14}, {"state": "the path's end", "is": "a minimum", "energy_eV": -0.43, "lengths_Å": {"H74–O70": 1.7, "H74–O66": 1.0, "O70–Ru64": 1.99}, "stiff_vibrations_per_cm": [1452, 1472, 1476, 2969, 3003, 3033, 3051], "bonded_neighbours_Å": {"Ru64": "O70 1.99, 9 Ru at 2.59 to 2.73", "O66": "H74 1.00, Ru52 2.10, Ru63 2.10, Ru51 2.38", "O70": "C69 1.41, Ru64 1.99", "H74": "O66 1.00"}, "bader_charges_e": {"Ru64": 0.28, "O66": -1.14, "O70": -1.09, "H74": 0.64, "sum over the atoms from the gas": 0.14}, "work_function_eV": 4.85, "dipole_e_Å": 0.16}]}, "structures": {"about": "Positions in Å of the reacting groups and the atoms that hold them, with the vacuum along +z. The slab is periodic in its plane, so two bonded atoms may be printed a cell apart. The minima and saddles are r²SCAN+rVV10's.", "the path's start": "Ru51 -1.28 5.41 12.38; Ru52 -2.69 7.88 12.36; Ru63 -4.12 5.39 12.35; Ru64 -5.38 7.78 12.32; O66 -2.74 6.25 13.53; C69 -5.46 8.52 15.51; O70 -5.23 7.50 14.51; H71 -5.41 8.06 16.50; H72 -4.73 9.33 15.41; H73 -6.45 8.91 15.32; H74 -4.36 7.10 14.65", "the saddle": "Ru51 -1.31 5.43 12.37; Ru52 -2.69 7.87 12.34; Ru63 -4.11 5.40 12.32; Ru64 -5.37 7.77 12.33; O66 -2.94 6.37 13.76; C69 -5.54 8.27 15.36; O70 -5.09 7.43 14.31; H71 -5.43 7.73 16.30; H72 -4.96 9.20 15.40; H73 -6.60 8.52 15.22; H74 -3.75 6.80 14.29", "the path's end": "Ru51 -1.31 5.43 12.35; Ru52 -2.69 7.86 12.34; Ru63 -4.11 5.41 12.34; Ru64 -5.38 7.78 12.33; O66 -2.94 6.37 13.80; C69 -5.98 8.11 15.31; O70 -5.11 7.64 14.30; H71 -5.52 7.92 16.28; H72 -6.16 9.19 15.21; H73 -6.95 7.59 15.27; H74 -3.65 6.78 14.38"}, "run_times": ["search for the step's paths with the learned potential PET-MAD and D3(BJ) (74 atoms): 1,536 s on 16 vCPUs (AMD EPYC).", "first guesses at the step's saddles with the learned potential PET-MAD and D3(BJ) (74 atoms): 192 s on 16 vCPUs (Intel Xeon).", "searches for saddles and their ends with a learned potential, and not DFT, 3 runs (74 atoms): 31 to 142 s each on one shared H100.", "turning groups about their bonds, with no energies: 2 s on 4 vCPUs (Intel Xeon).", "relaxations with a learned potential, and not DFT, 2 runs (74 atoms): 38 to 39 s each on one shared H100.", "checks of the proposed structures with the learned potential PET-MAD and D3(BJ), 2 runs (74 atoms): 13 to 104 s each on 8 vCPUs (AMD EPYC).", "r²SCAN+rVV10 relaxation in our DFT code, with the learned potential PET-MAD choosing the steps, 7 runs (68 to 74 atoms): 98 to 307 s each on 16 vCPUs (AMD EPYC, Intel Xeon).", "r²SCAN+rVV10 single point in our DFT code, with a search for lower electronic states, 10 runs (68 to 74 atoms): 809 to 2,937 s each on 16 vCPUs (AMD EPYC, Intel Xeon).", "r²SCAN+rVV10 relaxation of a molecule in our DFT code, with the learned potential PET-MAD choosing the steps (6 atoms): 16 s on 8 vCPUs (AMD EPYC).", "r²SCAN+rVV10 single point of a molecule in our DFT code, with a search for lower electronic states (6 atoms): 18 s on 8 vCPUs (AMD EPYC).", "r²SCAN+rVV10 search for saddles and their ends in our DFT code, with the learned potential PET-MAD choosing the steps (74 atoms): 7,073 s on 16 vCPUs (Intel Xeon).", "search for the lowest product with the learned potential PET-MAD and D3(BJ) (74 atoms): 292 s on 16 vCPUs (AMD EPYC).", "rev-vdW-DF2 single point in our DFT code, with a search for lower electronic states, 2 runs (68 to 74 atoms): 285 to 304 s each on 16 vCPUs (AMD EPYC).", "RPBE single point in our DFT code, with a search for lower electronic states, 2 runs (68 to 74 atoms): 258 to 355 s each on 16 vCPUs (AMD EPYC).", "rev-vdW-DF2 single point of a molecule in our DFT code, with a search for lower electronic states (6 atoms): 13 s on 8 vCPUs (AMD EPYC).", "RPBE single point of a molecule in our DFT code, with a search for lower electronic states (6 atoms): 7 s on 8 vCPUs (AMD EPYC).", "rev-vdW-DF2 single points on 3 structures in our DFT code, with a search for lower electronic states (74 atoms): 758 s on 16 vCPUs (AMD EPYC).", "RPBE single points on 3 structures in our DFT code, with a search for lower electronic states (74 atoms): 777 s on 16 vCPUs (AMD EPYC).", "r²SCAN+rVV10 force constants by finite differences in our DFT code, 4 runs (68 to 74 atoms): 1,016 to 5,144 s each on 16 vCPUs (AMD EPYC, Intel Xeon).", "r²SCAN+rVV10 force constants by finite differences in our DFT code (6 atoms): 66 s on 8 vCPUs (AMD EPYC)."]}